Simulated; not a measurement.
{"formula": "Zr4GeC2Bi", "space_group": "P-6m2", "property": "orbital make-up of the electronic states", "method": {"name": "r²SCAN, with Löwdin's projections of the states", "program": "our DFT code", "known_error": "In our tests on 61 crystals, our DFT code and VASP agreed within 0.05 eV on a centre and 1 point on a share nine times in ten, but another choice of orbitals often changes a share by 10 to 60% of itself, and typically moves a centre by 0.1 eV, or by 0.3 for an early metal's d and 0.7 for a metal's p."}, "notes": ["Our DFT code projects the states on free atoms' orbitals, made orthogonal by Löwdin's method, and our own script averages over energy, so counts and shares are approximate.", "A shell's centre is the mean energy of the middle 80% of its filled states, over all its element's atoms, and its marks are the means around their 10% and 90% points. Its count includes its share of the bonds, so a formally empty shell has one too.", "Energies are from the Fermi level, and states are counted down to −17 eV. A shell may have gaps between its marks, so its centre is a mean and needn't be a level. Weight in a distant band can pull a mark far out, and the centre too.", "Densities of states are of both spins, and are converged to about 5%, except beside narrow peaks and in dips. Those at the Fermi level are averaged over about 0.1 eV, so beside a steep edge they take in its tail.", "The rest of the states lies in shells that aren't named, such as most elements' outer s, or in no orbital, as between the atoms. Most metals' empty p shells aren't projected on, so their neighbours' counts and shares take in part of that weight.", "These states are calculated without spin–orbit coupling, which would split Bi 6p."], "structure": {"cell": {"a": 3.403, "c": 14.095}, "sites": [["Zr", "2g", 0, 0, 0.3263], ["Zr", "2h", "1/3", "2/3", 0.1506], ["Ge", "1a", 0, 0, 0], ["C", "2i", "2/3", "1/3", 0.2395], ["Bi", "1d", "1/3", "2/3", 0.5]], "relaxed_in": "r²SCAN", "starting_structure": "a calculated one from the Open Quantum Materials Database"}, "values": {"filled_shells": {"Zr 4d": {"electrons_per_atom": 3.0, "centre_eV": null, "lower_mark_eV": null, "upper_mark_eV": -0.5}, "Ge 4s": {"electrons_per_atom": 1.5, "centre_eV": -8.55, "lower_mark_eV": -9.8, "upper_mark_eV": -5.6}, "Ge 4p": {"electrons_per_atom": 2.8, "centre_eV": -2.55, "lower_mark_eV": -5.2, "upper_mark_eV": -1.0}, "C 2p": {"electrons_per_atom": 3.3, "centre_eV": -3.44, "lower_mark_eV": -4.7, "upper_mark_eV": -2.6}, "Bi 6s": {"electrons_per_atom": 1.7, "centre_eV": -11.75, "lower_mark_eV": -13.4, "upper_mark_eV": -7.6}, "Bi 6p": {"electrons_per_atom": 3.4, "centre_eV": -3.65, "lower_mark_eV": null, "upper_mark_eV": -1.2}}, "states_at_the_fermi_level_per_eV_per_atom": 0.45, "mean_states_per_eV_per_atom_in_ranges_from_the_fermi_level": {"−1.5 to 0 eV": 0.34, "−0.3 to 0 eV": 0.43, "0 to 0.3 eV": 0.47, "0 to 1.5 eV": 0.52}, "shares_at_the_fermi_level_percent": {"Zr 4d": 67, "Bi 6p": 12, "Ge 4p": 11, "C 2p": 4, "Bi 6s": 1, "Ge 4s": 1, "the rest": 5}, "states_at_the_fermi_level_per_eV_per_atom_of_its_element": {"Zr 4d": 0.6, "Ge 4s": 0.024, "Ge 4p": 0.4, "C 2p": 0.071, "Bi 6s": 0.039, "Bi 6p": 0.42}}, "ground_state": {"method": "r²SCAN", "program": "our DFT code", "energy_above_hull_meV_per_atom": 72, "magnetic_order": "none"}, "notes_on_the_results": {"notes": ["Part of Zr 4d lies far down, among the s bands, which pull its lower mark down to −7.9 eV, and can pull its centre too, which comes out at −2.85 eV, so neither is given as a value.", "Part of Bi 6p lies far down, among the s bands, which pull its lower mark down to −6.5 eV, so that isn't given as a value.", "Within 1.5 eV of the Fermi level the density of states, per eV and atom and averaged over about 0.1 eV, is highest (0.66) at +1.45 eV. Within 1.5 eV of the Fermi level it is lowest (0.24) at −1.05 eV."]}, "run_times": {"this_property": ["Our DFT code, r²SCAN single point with density of states (8 atoms, 432 k-points, 2,420-point k-mesh for the density of states): 40 s on 4 vCPUs (AMD EPYC)."]}}